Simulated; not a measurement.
{"property": "capture of carriers at a defect's level", "host": "crystalline InGaZnO₄, with Ga and Zn ordered in rows", "formula": "InGaZnO4", "space_group": "P2/m", "defect": "a vacancy of Ga next to a vacancy of O", "symbol": "v_Ga–v_O", "level": "(+1/0)", "lies_on": "site 1 of O's 4 kinds (2 Ga and 2 Zn at a mean 1.99 Å in the crystal)", "series": ["Capture at the levels of v_Ga–v_O in crystalline InGaZnO₄, with Ga and Zn ordered in rows", "Capture at the (+1/0) level of v_Ga in crystalline InGaZnO₄, with Ga and Zn ordered in rows, alone and with a neighbouring defect", "Capture at the (+1/0) level of v_O in crystalline InGaZnO₄, with Ga and Zn ordered in rows, alone and with a neighbouring defect"], "method": "Every value is calculated by DFT, and not measured, in our plane-wave PAW DFT code. Each is under its method's name: the screened hybrid HSE06; DD-r²SCAN, which is r²SCAN with a share of 1/ε∞ = 0.247 of unscreened exact exchange; the middle-range hybrid HISS; or plain r²SCAN, whose gap is too narrow. The cell has 168 sites, on r²SCAN's lattice, with one mean-value k-point and smooth cutoffs centred on 510 eV (HSE06 and HISS) and 540 eV (DD-r²SCAN and r²SCAN). Each charge's start came from a search of many sites, shapes and spins in r²SCAN and HSE06, on an earlier build. HSE06 relaxed those starts. To find two states that a downhill path joins, one charge's structure is then given the other charge and relaxed. Each method relaxed both states at those spins, and followed each along the line through the minima, with closed shells kept unpolarised. Lower electronic states were searched for at both minima's structures, and not at the other points. The points take a looser SCF tolerance than the default, which moved a test's energy by under 0.2 meV. Where the carrier leaves its orbital on the defect, the difference of the two curves is extended as a straight line. Levels have Kumagai and Oba's correction (Phys. Rev. B 89, 195205), and count from that method's own band edges. The ions beyond the cell are added, as a second vibration that a point charge displaces, to the relaxation energies, Huang–Rhys factors, light, barriers and cross-sections. Cross-sections follow Alkauskas, Yan and Van de Walle (Phys. Rev. B 90, 075202), on each method's anharmonic curves. All take HSE06's electron–phonon coupling with the bands within 26 meV of the edge, uncorrected for the cell's charge, and a point charge's Sommerfeld factor at HSE06's harmonic mean mass. That analysis is by our own code. There is no spin–orbit coupling, dispersion term, vibrational entropy or narrowing of the gap by vibrations.", "lab_check": {"result": "This kind missed most of the marks that were set before it was compared with measurements. Only its levels passed. The figures are HSE06's, mostly for Si, Ge and GaN, and no gate oxide or silicon nitride was checked.", "levels": "Passed in HSE06 and DD-r²SCAN, and missed in the other two. 55 of 57 were found, and missed by 0.13 eV on average (10% of the gap), and by up to 0.67. DD-r²SCAN's missed by 0.13, HISS's by 0.18 and r²SCAN's by 0.28. Differences within a host missed by 0.14 eV, which is 90% of their mean size, though those over 0.2 eV had the right sign in 93% of pairs. The only three in oxides (Ga₂O₃ and ZnO) were all about 0.4 eV too shallow (34 to 71% of their depth). HSE06's gaps of GaN and AlN are 8% too narrow, and the other hybrids' 5 to 16% too wide. Oxides' gaps may be further off.", "relaxation_energies": "Missed. 20 were too large by 0.17 eV on average (53% of the measured mean), as an offset and not a factor, and the other hybrids' were larger still. In GaN about 0.07 eV of that comes from how the measured ones are defined. Changes within a host were good to 28%, and those over 0.1 eV had the right sign in 96% of pairs. Ten phonon energies were 37% too low, largely as they leave out the ions beyond the cell.", "light": "Missed. All 16 energies were too low, by 0.45 eV on average (17%; DD-r²SCAN's missed by 12% and HISS's by 11%) and by up to 1.3 in ZnO, though changes over 0.2 eV within a host all had the right sign. Ten widths in GaN were within 11% on average, but their order was unreliable.", "cross_sections": "Missed badly. 30 of 44 got a value. The 16 that release under three times their relaxation energy were off by a median factor of 10, and by up to 10⁵. The other 14 were off by a median factor of about 6,000, and by up to 10¹⁰ or more, nearly all too low, as were all 7 at attractive centres.", "barriers": "Missed. The cross-sections' own had a value for only 11, which missed by 0.02 eV on average, or as much as their size. Of the 16 classical barriers on the curves, 8 were under 0.1 eV, and the rest were 0.12 to 2.3 eV. So a high barrier or a small cross-section here doesn't show that the real capture is slow."}, "known_error": "A random sample, of 69 levels of 25 defects, was repeated in HSE06 in a cell about twice as large, at one k-point. In gaps over 2 eV the levels moved by 0.3% of the gap on average, the relaxation energies by 1.5% of their mean and the barriers by 5% of theirs. In narrower gaps those were 1.3%, 7% and 27%, the last mostly in a few cases. Cross-sections typically moved under twofold, but at worst by over 10⁵ (in Ge). By the later, fuller set of those repeats, about one in nine distances between the minima, and one in seven Huang–Rhys factors, moved by 10% or more. Searching 26 crossings in all coordinates changed their barriers by about 20% of their mean, and lowered 5 by over 0.1 eV. In a small cell, VASP's HSE06 repeated 172 sums of the two relaxation energies to 0.3% of their mean in the wider gaps, and to 0.5% in the narrower. In one more it ended in another electronic state, and was 55% higher. A barrier that rests on an extended curve is rough. Searching 61 defects again, with three times the random moves, found a lower state at 7 of their 183 stable charges (4%).", "definitions": "Q is the mass-weighted distance along the straight line from the higher charge's minimum (x = 0) to the lower's (x = 1). A charge's relaxation energy is its energy at the other's structure above its own minimum. Its phonon energy is from the cell's curvature along Q about that minimum, and its Huang–Rhys factor counts the phonons in its relaxation. A barrier on the curves is the least classical energy at which the two states meet, with the carrier at its band's edge. Tunnelling or a crossing off the line can make a real activation energy far lower, and a repulsive centre's field adds to it. Marcus's is (released − λ)²/4λ, for the mean relaxation energy λ, where the two are within twofold. A capture is inverted if it releases more than the final charge's relaxation energy. Light's energies are vertical ones, between the level and that band's edge. They're given where they lie in the gap and both charges keep the carrier on the defect, and don't show that it glows. A width is at half height, for a Gaussian. It takes one vibration along the line for all those in the cell, and so is narrower than they would give wherever soft and stiff ones both take part. A cross-section is for direct capture by many phonons alone, into one final structure, and is the coefficient over √(3kT/m), with the density-of-states mass. It leaves out capture through excited or hydrogen-like states, other vibrations, Auger capture and light, so a real one can be far larger. The carrier is taken to be in its band, though many oxides trap holes by themselves. A host's atom between the sites, with an empty site beside it, has sometimes just swung aside by about 1 Å, with its bonds whole. A small v is a vacancy.", "notes_with_values_in_HSE06_unless_they_name_another_method": ["Some of these results are doubtful; see the notes after them."], "band_gap_eV": {"HSE06": 3.02, "DD-r²SCAN": 4.08, "HISS": 4.04, "r²SCAN": 1.79}, "level_above_valence_band_eV": {"HSE06": 0.88, "DD-r²SCAN": 1.53, "HISS": 1.42, "r²SCAN": 0.12}, "distance_between_the_minima_u½Å": {"HSE06": 3.2, "DD-r²SCAN": 3.57, "HISS": 3.73, "r²SCAN": 1.13}, "longest_move_of_an_atom_Å": {"HSE06": 0.23, "DD-r²SCAN": 0.29, "HISS": 0.3, "r²SCAN": 0.06}, "part_of_each_relaxation_energy_from_ions_beyond_the_cell_eV": 0.26, "states": [{"charge": 1, "net_spin_μB": 2, "structure_in_HSE06": "A 5-fold site of Ga is empty. A 4-fold site of O is empty. The two empty sites are 1.87 Å apart.", "relaxation_energy_eV": {"HSE06": 0.85, "DD-r²SCAN": 1.08, "HISS": 1.21, "r²SCAN": 0.37}, "phonon_energy_meV": {"HSE06": 24, "DD-r²SCAN": 25, "HISS": 25, "r²SCAN": 28}, "Huang_Rhys_factor": {"HSE06": 28.0, "DD-r²SCAN": 36.0, "HISS": 41.0, "r²SCAN": 7.8}}, {"charge": 0, "net_spin_μB": 1, "structure_in_HSE06": "A 5-fold site of Ga is empty. A 4-fold site of O is empty. The two empty sites are 1.87 Å apart.", "relaxation_energy_eV": {"HSE06": 1.13, "DD-r²SCAN": 1.35, "HISS": 1.43, "r²SCAN": 0.41}, "phonon_energy_meV": {"HSE06": 30, "DD-r²SCAN": 29, "HISS": 29, "r²SCAN": 31}, "Huang_Rhys_factor": {"HSE06": 33.0, "DD-r²SCAN": 41.0, "HISS": 44.0, "r²SCAN": 8.5}}], "electron_capture": {"reaction": "v_Ga–v_O(+1) + e⁻ → v_Ga–v_O(0)", "centre": "attractive", "energy_released_eV": {"HSE06": 2.14, "DD-r²SCAN": 2.56, "HISS": 2.62, "r²SCAN": 1.67}, "barrier_rests_on_an_extended_curve_in": "HSE06, DD-r²SCAN and HISS", "Marcus's_barrier_eV": {"HSE06": 0.34, "DD-r²SCAN": 0.37, "HISS": 0.32, "r²SCAN": 1.04}, "emitted_light_eV": {"HSE06": 1.01, "DD-r²SCAN": 1.21, "HISS": 1.19, "r²SCAN": 1.26}, "its_width_at_0_K_eV": {"DD-r²SCAN": 0.51, "HISS": 0.51, "r²SCAN": 0.36}, "absorbed_light_that_frees_the_carrier_eV": {"HSE06": 2.99, "DD-r²SCAN": 3.63, "HISS": 3.83}, "doubts_on_the_cross_section": "With the coupling at v_Ga–v_O(+1) instead, HSE06 gives 1.2e-18 cm², though that coupling may be another orbital's. An attractive centre often captures much faster through its hydrogen-like states.", "direct_multiphonon_cross_section_at_300_K_cm²": {"HSE06": 3.1e-17, "DD-r²SCAN": 2.9e-18, "HISS": 4.3e-18, "r²SCAN": 3.5e-22}, "its_range_among_the_hybrids_in_decades": 1.0, "in_HSE06": {"coupling_eV_per_u½Å": 0.0078, "coupling_taken_at": "v_Ga–v_O(0)", "Sommerfeld_factor_at_300_K": 6.9, "coefficient_at_300_K_cm³_per_s": 7.2e-10, "cross_section_cm²": {"150 K": 9.4e-18, "450 K": 7.4e-17}, "its_activation_energy_near_300_K_eV": 0.06}}, "hole_capture": {"reaction": "v_Ga–v_O(0) + h⁺ → v_Ga–v_O(+1)", "centre": "neutral", "energy_released_eV": {"HSE06": 0.88, "DD-r²SCAN": 1.53, "HISS": 1.42, "r²SCAN": 0.12}, "barrier_rests_on_an_extended_curve_in": "DD-r²SCAN and HISS", "barrier_on_the_curves_eV": {"HSE06": 0.0, "DD-r²SCAN": 0.08, "HISS": 0.01, "r²SCAN": 0.05}, "Marcus's_barrier_eV": {"HSE06": 0.0, "DD-r²SCAN": 0.02, "HISS": 0.0, "r²SCAN": 0.05}, "emitted_light_eV": {"DD-r²SCAN": 0.45, "HISS": 0.21}, "absorbed_light_that_frees_the_carrier_eV": {"HSE06": 2.01, "DD-r²SCAN": 2.87, "HISS": 2.85, "r²SCAN": 0.53}, "doubts_on_the_cross_section": "The coupling was taken at a minimum beyond the stretch over which the curves follow one orbital, so it may be another orbital's. A value over 2.1e-14 cm² passes what s-wave scattering allows at 300 K, so it only shows that the capture is very fast.", "direct_multiphonon_cross_section_at_300_K_cm²": {"HSE06": 2.5e-14, "DD-r²SCAN": 3.5e-15, "HISS": 2e-14, "r²SCAN": 6.8e-16}, "its_range_among_the_hybrids_in_decades": 0.9, "in_HSE06": {"coupling_eV_per_u½Å": 0.022, "coupling_taken_at": "v_Ga–v_O(+1)", "Sommerfeld_factor_at_300_K": 1.0, "coefficient_at_300_K_cm³_per_s": 2e-07, "cross_section_cm²": {"150 K": 3.9e-14, "450 K": 1.8e-14}, "its_activation_energy_near_300_K_eV": -0.02}}, "agreement_between_methods": {"the_level_lies": {"in the gap's lower half": "HSE06, DD-r²SCAN, HISS and r²SCAN"}, "the_lower_barrier_on_the_curves_is": {"the hole's": "HSE06, DD-r²SCAN, HISS and r²SCAN"}, "the_electron's_capture_is": {"inverted": "HSE06, DD-r²SCAN, HISS and r²SCAN"}, "the_hole's_capture_is": {"inverted": "HSE06, DD-r²SCAN and HISS", "not inverted": "r²SCAN"}, "range_of_λ_among_the_hybrids_as_percent_of_its_mean": 28}, "atoms_in_HSE06": {"orbital_that_takes_the_carrier": "By Löwdin's projections at x = 0.5 and one k-point, which can make like atoms differ, it has 65% on O3 (mostly p) and 9% on O7 (mostly p), and 2% on the half of the atoms that is furthest from the defect.", "bonds_and_near_distances_that_change_most_Å_from_+1_to_0": ["Zn3–O3 2.350 → 2.024", "Ga2–O7 2.186 → 2.372", "O3–O1 3.105 → 3.275", "Zn3–O8 1.988 → 2.144", "Zn4–O3 1.985 → 1.884", "O3–Ga2 1.881 → 1.785", "O3–O2 3.701 → 3.768", "Ga3–O7 1.882 → 1.817", "O4–O1 4.358 → 4.398"], "shortest_distances_between_a_vacancy's_neighbours_Å": ["O–O 2.95 → 2.97 (2.72 in the perfect crystal)", "O–O 2.96 → 2.98 (2.72 in the perfect crystal)", "O–O 3.11 → 3.10 (2.85 in the perfect crystal)", "O–O 3.10 → 3.28 (2.85 in the perfect crystal)", "Ga–Zn 3.49 → 3.47 (3.19 in the perfect crystal)", "Zn–Ga 3.49 → 3.48 (3.19 in the perfect crystal)"], "columns": "atom | place at x = 0, in Å from the defect's middle | move to x = 1, in Å | moments at x = 0 and 1, in μB | Bader charges likewise", "nearest_atoms": ["O1 | -0.84 -0.49 2.22 | -0.01 0.04 0.01 | 0.04 0.02 | -1.26 -1.26", "O2 | -2.57 0.65 -0.09 | -0.01 0.00 0.01 | 0.77 0.78 | -0.80 -0.80", "O3 | -0.73 -2.56 -0.08 | -0.02 -0.08 -0.11 | 0.78 0.00 | -0.79 -1.30", "Zn1 | 2.68 -0.59 0.23 | -0.01 -0.03 -0.01 | 0.00 0.00 | 1.33 1.32", "Zn2 | 0.83 2.62 0.23 | 0.00 0.00 -0.01 | 0.00 0.00 | 1.33 1.33", "O4 | -0.73 -0.43 -2.13 | 0.00 0.03 -0.03 | 0.01 0.01 | -1.30 -1.31", "Ga1 | 0.79 0.45 -2.51 | 0.01 0.00 0.00 | 0.00 0.00 | 1.95 1.94", "O5 | 0.77 2.23 -1.88 | 0.01 0.01 0.01 | 0.00 0.00 | -1.33 -1.33", "O6 | 2.32 -0.46 -1.88 | 0.02 0.00 -0.01 | 0.00 0.00 | -1.33 -1.33", "Zn3 | -0.84 -2.34 -2.42 | 0.03 -0.03 0.22 | 0.02 0.00 | 1.36 1.37", "Zn4 | -2.52 -3.37 0.26 | 0.06 0.04 0.00 | 0.02 0.00 | 1.36 1.35", "Ga2 | 0.92 -3.42 0.20 | -0.10 0.03 -0.01 | 0.01 0.00 | 1.99 1.97", "O7 | 0.83 -3.31 -1.98 | 0.10 -0.04 -0.20 | 0.07 0.00 | -1.30 -1.34", "Ga3 | 2.44 -2.39 -2.28 | 0.03 -0.01 -0.03 | 0.00 0.00 | 1.98 1.98", "O8 | -0.86 -2.40 -4.41 | 0.00 0.01 0.06 | 0.00 0.00 | -1.30 -1.29"]}, "curves_in_HSE06": {"columns": "x | Q in u½Å | the cell's energy in eV above its own minimum, of v_Ga–v_O(+1) | of v_Ga–v_O(0). Brackets mark a point that the curve leaves out, as one charge's electrons are changing their state there or before it, and a dash one that wasn't obtained.", "points": ["-1.77 | -5.67 | 2.612 | –", "-1.32 | -4.24 | 1.413 | –", "-0.89 | -2.85 | 0.615 | –", "-0.45 | -1.46 | 0.154 | (1.119)", "0.00 | 0.00 | 0.000 | (0.865)", "0.25 | 0.80 | 0.043 | 0.539", "0.50 | 1.60 | 0.166 | 0.248", "0.75 | 2.40 | 0.354 | 0.065", "1.00 | 3.20 | 0.591 | 0.000", "1.37 | 4.40 | (1.024) | 0.161", "1.71 | 5.47 | (1.580) | 0.632", "2.02 | 6.48 | – | 1.440", "2.32 | 7.44 | – | 2.653"]}, "host_crystal": {"primitive_cell_Å": ["6.6346 0.0248 0.0275", "-1.6479 2.8543 0.0000", "1.6985 0.9806 8.6074"], "supercell_matrix": [[-2, -3, 1], [0, 3, -1], [-1, -3, -1]], "nearest_image_Å": 13.2, "means_over_directions_in_r²SCAN": {"optical_permittivity": 4.05, "static_permittivity": 11.9, "mean_longitudinal_optical_phonon_meV": 70}, "masses_of_one_band_and_valley_in_HSE06": {"electron": {"density_of_states": 0.25, "harmonic_mean": 0.25}, "hole": {"density_of_states": 2.1, "harmonic_mean": 1.7}}}, "notes_on_the_results": {"notes_with_values_in_HSE06_unless_they_name_another_method": ["v_Ga–v_O(+1) is never the lowest charge (a negative U), by at least 0.17 eV: +2 and 0 are equal at 1.05 eV from the valence band's edge, though their lowest states and its own aren't all on one kind of site.", "In HSE06 the carrier changes its orbital on the defect between the minima. The curves keep to one orbital, so barriers beyond that change are less sure."]}, "run_times": ["HSE06 relaxation and search for lower electronic states in our DFT code, 3 runs (166 atoms): 28 to 38 s each on one H200.", "HSE06 in our DFT code: both charges' relaxations, the points of both curves, and the searches for lower electronic states (166 atoms): 261 s on one H200.", "HSE06 relaxation of the perfect supercell, and band edges in the primitive cell, in our DFT code (168 atoms): 20 s on one H200.", "HSE06 electron–phonon couplings with the band edges in our DFT code (166 atoms): 195 s on one H200.", "DD-r²SCAN in our DFT code: both charges' relaxations, the points of both curves, and the searches for lower electronic states (166 atoms): 376 s on one H200.", "DD-r²SCAN relaxation of the perfect supercell, and band edges in the primitive cell, in our DFT code (168 atoms): 27 s on one H200.", "HISS in our DFT code: both charges' relaxations, the points of both curves, and the searches for lower electronic states (166 atoms): 337 s on one H200.", "HISS relaxation of the perfect supercell, and band edges in the primitive cell, in our DFT code (168 atoms): 41 s on one H200.", "r²SCAN in our DFT code: both charges' relaxations, the points of both curves, and the searches for lower electronic states (166 atoms): 1,017 s on 32 vCPUs (AMD EPYC).", "r²SCAN relaxation of the perfect supercell, and band edges in the primitive cell, in our DFT code (168 atoms): 18 s on 32 vCPUs (AMD EPYC)."]}